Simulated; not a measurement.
{"formula": "SrSc2Te4", "space_group": "Cmcm", "property": "band gap", "method": {"name": "HSE06, without phonons or spin–orbit coupling, but for the values that name the coupling", "program": "dft", "known_error": "In our tests on 27 semiconductors to which it gave under 1 eV, HSE06 missed the measured gap by 0.2 eV on average."}, "notes": ["The change that spin–orbit coupling makes to the gap is from HSE06 made self-consistent with it.", "In our tests on 16 gaps under 4 eV, HSE06 with the coupling was 0.2 eV narrower than measured on average, and it can be 1 eV narrower in an ionic crystal.", "Coordinates of k are in the reciprocal axes of the conventional cell."], "caution": "The crystal's structure or ground state is in some doubt; see the notes after the results.", "structure": {"cell": {"a": 4.253, "b": 13.859, "c": 14.584}, "sites": [["Sr", "4c", 0, 0.1129, 0.25], ["Sc", "8f", 0, 0.366, 0.067], ["Te", "4a", 0, 0, 0], ["Te", "4c", 0, 0.4365, 0.25], ["Te", "8f", 0, 0.2699, 0.6117]], "relaxed_in": "r²SCAN+rVV10", "starting_structure": "a calculated one from the Alexandria database"}, "values": {"band_gap_eV": 0.72, "gap_type": "indirect", "valence_top_at": "Γ", "conduction_bottom_at": "zone-boundary point k = (0, 1, 0)", "least_direct_gap_eV": 1.3, "least_direct_gap_at": "Γ", "band_gap_with_spin_orbit_eV": 0.47, "least_direct_gap_with_spin_orbit_eV": 1.05}, "ground_state": {"method": "r²SCAN+rVV10", "program": "dft", "energy_above_hull_meV_per_atom": 33, "band_gap_eV": 0.34, "band_gap_with_spin_orbit_eV": 0.13, "magnetic_order": "none"}, "notes_on_the_results": {"notes": ["The remaining notes are on the crystal's structure and ground state.", "The crystal lies 33 meV per atom above another structure of this formula, one from the Materials Project in space group Pnma."]}, "run_times": {"this_property": ["HSE06 single point with band energies (14 atoms, 40 k-points, bands at 2 k-points): 28 s on 32 vCPUs (AMD EPYC).", "HSE06 single point (14 atoms, 12 k-points): 12 s on 16 vCPUs (AMD EPYC).", "HSE06+SOC single point (14 atoms, 12 k-points): 95 s on 16 vCPUs (AMD EPYC).", "Together these used 43 vCPU-minutes."]}}